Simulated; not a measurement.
{"formula": "MnAs2O4", "space_group": "P4_2/mbc", "property": "relaxed structure and formation energy", "method": {"name": "r²SCAN+U (U = 1.7 eV on Mn)", "program": "dft", "known_error": "On oxides and halides with a U in our tests, it missed measured formation enthalpies by 0.03 eV per atom and volumes by 1% on average. Its competing phases and elements may have used any of our builds. Put on one zero, their energies agreed within 0.13 meV per atom in nine of ten, but about one magnetic run in fifty ended in another state."}, "notes": ["A learned potential took the relaxation's first steps, and DFT finished it. No distortion of lower symmetry was looked for, except any that an order of spins or orbitals brings, so the crystal may be unstable against one.", "The hull is built from a list of measured and predicted phases of these elements, in the same method. Most of those were relaxed by a learned potential and then loosely by DFT, which in a few left the potential's cell as it was.", "The energies of the metals with a U, and of O₂, F₂ and Cl₂, each have a shift that is fitted to measured formation enthalpies.", "A label such as O1 counts that element's sites, in the structure's order.", "The formation energy is relative to Mn's fitted energy, black As (not its usual form) and O₂'s fitted energy.", "The relaxed crystal is itself among the listed phases, one from the Materials Project.", "In our tests on oxides, the gap in r²SCAN with a U missed measured ones by 0.5 eV on average, and was about as often too wide as too narrow.", "r²SCAN+U can choose the wrong magnetic order, or give one to a crystal that really has none."], "structure": {"cell": {"a": 8.632, "c": 5.705}, "sites": [["Mn", "4d", 0, 0.5, 0.25], ["As", "8h", 0.1752, 0.1909, 0], ["O", "8g", 0.1851, 0.6851, 0.25], ["O", "8h", 0.1423, 0.3884, 0]], "relaxed_in": "r²SCAN+U (U = 1.7 eV on Mn)", "before_relaxation": {"source": "a calculated one from the Materials Project", "space_group": "P4_2/mbc", "cell": {"a": 8.591, "c": 5.736}, "sites": [["Mn", "4d", 0, 0.5, 0.25], ["As", "8h", 0.1746, 0.1903, 0], ["O", "8g", 0.185, 0.685, 0.25], ["O", "8h", 0.1413, 0.3897, 0]]}}, "values": {"formation_energy_eV_per_atom": -1.569, "energy_above_hull_meV_per_atom": 18, "band_gap_eV": 2.33, "gap_is_direct": true, "least_direct_gap_eV": 2.33, "density_g_per_cm3": 4.2, "volume_Å3_per_atom": 15.18, "magnetic_order": "antiferromagnetic", "kind_of_order_is_decided_in_this_method": true, "net_moment_μB_per_formula_unit": 0.0, "dimensions_of_bonding": 3, "is_polar": false, "nearest_neighbours_Å": {"As–O": 1.73, "Mn–O": 2.11}, "neighbours": {"Mn": "6 O (4 at 2.11 and 2 at 2.26 Å) and 2 Mn at 2.85 Å [MnO₆ octahedron, angles 85 to 95°]", "As": "3 O (1 at 1.73 and 2 at 1.87 Å) [AsO₃ trigonal pyramid]", "O1": "2 As at 1.87 Å (123° apart) and 1 Mn at 2.26 Å", "O2": "1 As at 1.73 Å and 2 Mn at 2.11 Å"}, "lowest_mixture_of_other_formulas": [{"formula": "Mn3(AsO4)2", "space_group": "P2_1/c", "share_of_atoms": 0.619, "formation_energy_eV_per_atom": -1.819}, {"formula": "As2O3", "space_group": "P2_1/c", "share_of_atoms": 0.318, "formation_energy_eV_per_atom": -1.354, "structure_is_from": "the Materials Project"}, {"formula": "As", "share_of_atoms": 0.064}], "energy_above_that_mixture_meV_per_atom": -13}, "notes_on_the_results": {"notes": ["Through its 6 O, Mn shares edges with 2 Mn, and corners with 8 As. Through its 3 O, As shares corners with 4 Mn and 2 As (As–O–As 123°).", "The crystal lies 18 meV per atom above another structure of this formula, one from our own calculations in space group C2. That structure has a formation energy of −1.586 eV per atom and 15.7 Å³ per atom, and is listed with 14 atoms in its primitive cell. On its own mesh of k-points, that structure's gap is 3.9 eV in r²SCAN+U (a full calculation may find another magnetic order, and a gap that differs by about 1 eV).", "Occupations of the d shells' natural orbitals, out of 1 for each spin, with U = 1.7 eV on Mn: Mn, majority 1.00, 0.99 × 4 and minority 0.11, 0.08, 0.04, 0.03, 0.02.", "The band gap is direct, at Γ. The valence bands are as high at M, to within 0.01 eV."]}, "run_times": {"relaxation_and_ground_state": ["The learned potential PET-OMat, first guess at the structure, which DFT may not use (28 atoms): 8 s on 4 vCPUs (AMD EPYC).", "r²SCAN+U single point, 7 runs (spin-polarised): from 11 s (28 atoms, 16 k-points, light settings) to 46 s (56 atoms, 8 k-points, light settings) on 4 vCPUs, summing to 2.2 min.", "r²SCAN+U single point, 5 runs (spin-polarised): from 11 s (56 atoms, 8 k-points, light settings) to 22 s (28 atoms, 90 k-points) on 16 vCPUs (AMD EPYC), summing to 75 s.", "r²SCAN+U single point (28 atoms, 90 k-points, spin-polarised): 4 s on one H100 GPU.", "r²SCAN+U relaxation, 2 runs (28 atoms, 24 k-points, spin-polarised): 45 s (6 steps) and 67 s (7 steps) on 4 vCPUs (Intel Xeon).", "r²SCAN+U single point with band energies (28 atoms, 90 k-points, bands at 25 k-points, spin-polarised): 6 s on one H100 GPU.", "r²SCAN+U single point with band energies (28 atoms, 90 k-points, bands at 6 k-points, spin-polarised): 62 s on 4 vCPUs (AMD EPYC 9R45).", "Together these used 41 vCPU-minutes and 10 s of an H100."]}}